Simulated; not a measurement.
{"formula": "ScAg4", "space_group": "I4/mmm", "property": "plasma frequency and Fermi velocity", "method": {"name": "r²SCAN", "program": "The DFT code and BoltzTraP2 26.3.1", "known_error": "In our tests on 28 metals, its plasma frequencies missed the measured ones by 13% in the median and were mostly too high, most of all in the magnets Fe and FeSn, at 1.7 and 2.6 times the measured."}, "notes": ["BoltzTraP2 interpolated the bands from 373 irreducible k-points. The sums over the Fermi surface are at 300 K, without spin–orbit coupling. The plasma frequency is Drude's, unscreened. All electrons are taken to have one mean free path λ, which isn't calculated. Correlations that make electrons heavier are left out."], "values": {"plasma_frequency_eV": 4.81, "rms_fermi_velocity_1e5_m_per_s": 7.37, "resistivity_times_mean_free_path_1e-16_ohm_m2": 16.0, "lowest_plasma_frequency_eV": 4.68, "highest_plasma_frequency_eV": 4.87, "resistivity_times_mean_free_path_along_best_axis_1e-16_ohm_m2": 15.9, "resistivity_times_mean_free_path_along_worst_axis_1e-16_ohm_m2": 16.1}, "structure": {"cell": {"a": 3.502, "c": 14.842}, "sites": [["Sc", "2a", 0, 0, 0], ["Ag", "4e", 0, 0, 0.201], ["Ag", "4e", 0, 0, 0.3978]], "relaxed_in": "r²SCAN", "starting_structure": "a calculated one from the Alexandria database"}, "ground_state": {"method": "r²SCAN", "program": "dft", "energy_above_hull_meV_per_atom": 48, "magnetic_order": "none"}, "notes_on_the_results": {"notes": ["The plasma frequency is 4.87 eV in the ab plane and 4.68 along c, with a root mean square of 4.81. On their own k-mesh, these sums have 0.30 states per eV and atom at the Fermi level.", "The resistivity times λ is 15.9 × 10⁻¹⁶ Ω m² in the ab plane and 16.1 along c, with a harmonic mean of 16.0.", "The remaining notes are on the crystal's structure and ground state.", "The crystal's relaxation began in space group Immm with 5 atoms in the primitive cell, and ended within 0.03 Å of the higher symmetry of space group I4/mmm.", "The crystal lies 48 meV per atom above another structure of this formula, a measured one (COD 2105374) in space group I4/m."]}, "run_times": {"this_property": ["r²SCAN single point with band energies, 3 runs (5 atoms, 512 k-points): from 13 s (bands at 320 k-points) to 20 s (bands at 373 k-points) on 4 vCPUs (AMD EPYC), summing to 47 s.", "BoltzTraP2, band interpolation and Boltzmann transport, 2 runs (5 atoms, 3 bands): 6 s (373 irreducible k-points) and 8 s (147 irreducible k-points) on 4 vCPUs (AMD EPYC).", "Together these used 4.1 vCPU-minutes."]}}